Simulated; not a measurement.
{"formula": "NbPt8", "space_group": "I4/mmm", "property": "electric field gradients and quadrupole couplings", "method": {"name": "r²SCAN", "program": "dft", "known_error": "These runs use's own PAW data, which differ from the ground state's."}, "notes": ["The gradients are for atoms at rest. Vzz is the tensor's principal value of largest size. A coupling is the size of eQVzz/h, for the isotope's tabulated quadrupole moment Q (Stone, IAEA, INDC(NDS)-0833, 2021). A site's number counts its element's sites in the structure's order.", "Spin–orbit coupling is left out, which can move the gradients at and beside Pt. In our tests it moved some heavy elements' by next to nothing, and Bi's in Bi₂Se₃ by over half."], "caution": "Some of these results are doubtful; see the notes after them.", "values": {"sites": {"Nb": {"Vzz_1e21_V_per_m2": -1.45, "asymmetry": 0.0, "isotope": "93Nb", "quadrupole_coupling_size_MHz": 11.2, "highest_NQR_line_MHz": 1.87}, "Pt1": {"Vzz_1e21_V_per_m2": -6.76, "asymmetry": 0.22, "Vzz_axis": "at right angles to c"}, "Pt2": {"Vzz_1e21_V_per_m2": 5.03, "asymmetry": 0.19, "Vzz_axis": "at right angles to c (along its bonds to Nb and Pt)"}}}, "structure": {"cell": {"a": 8.403, "c": 3.932}, "sites": [["Nb", "2a", 0, 0, 0], ["Pt", "8h", 0.3375, 0.3375, 0], ["Pt", "8i", 0.3299, 0, 0]], "relaxed_in": "r²SCAN", "starting_structure": "a calculated one, made by putting other elements into a structure from the Materials Project or the Crystallography Open Database and relaxing it with the learned potential PET-OMat"}, "ground_state": {"method": "r²SCAN", "program": "dft", "energy_above_hull_meV_per_atom": 0, "magnetic_order": "none"}, "notes_on_the_results": {"notes": ["By Löwdin's projections in the DFT code, Pt1's d orbitals hold 8.95 electrons, and dxy + dx²−y² − (dxz + dyz)/2 − dz² is −0.01, with z along the axis of Vzz; Pt2's d orbitals hold 8.95 electrons, and dxy + dx²−y² − (dxz + dyz)/2 − dz² is +0.03, with z along the axis of Vzz. These counts move charge from anions to cations, so they compare only between sites with like neighbours, and to about 0.03 electron. A positive imbalance makes Vzz more positive, but uneven p orbitals, which aren't counted, often outweigh it.", "The gradient at Pt1 and Pt2 is what is left of large parts that cancel.", "At Nb, a coarser mesh of k-points may change the gradient by up to a quarter, or by 0.04 × 10²¹ V/m² where it is small.", "We haven't compared a gradient at Pt1 and Pt2 with measurement, so the known error doesn't cover it."]}, "run_times": {"this_property": ["r²SCAN single point with electric field gradients (9 atoms, 3,000 k-points): 1.7 min on 4 vCPUs (Intel Xeon).", "r²SCAN single point with electric field gradients on a coarser k-mesh as a check (9 atoms, 1,440 k-points): 2.0 min on 4 vCPUs (Intel Xeon).", "r²SCAN single point (9 atoms, 648 k-points): 34 s on 4 vCPUs (AMD EPYC).", "Together these used 17 vCPU-minutes."]}}